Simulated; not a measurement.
{"formula": "Ba4Mn3CmO12", "space_group": "C2/m", "property": "relaxed structure and formation energy", "method": {"name": "r²SCAN+U (U = 1.7 eV on Mn)", "program": "dft", "known_error": "On oxides and halides with a U in our tests, it missed measured formation enthalpies by 0.03 eV per atom and volumes by 1% on average."}, "notes": ["DFT took every step of the relaxation. No distortion of lower symmetry was looked for, except any that an order of spins or orbitals brings, so the crystal may be unstable against one.", "The values with spin–orbit coupling rest on a further run, with no atom moved and the spins started along c. All the others leave it out. With Pa to Cm we haven't tested the coupling's effect on the formation energy against measurement, and it can differ much between functionals and between programs.", "The hull is built from a list of measured and predicted phases of these elements, in the same method. Most of those were relaxed by a learned potential and then loosely by DFT, which in a few left the potential's cell as it was.", "The energies of the metals with a U, and of O₂, F₂ and Cl₂, each have a shift that is fitted to measured formation enthalpies.", "The density takes Cm's mass number as 247.", "A label such as Ba1 counts that element's sites, in the structure's order.", "Nearly all the compounds of Cm from which the hull is built are copies of like elements' compounds, so a missing competing phase is likelier than usual.", "Curium has no stable isotope, so this crystal is radioactive.", "Its gap is called direct or indirect in the zone of the magnetic cell, which is twice as large as the crystal's primitive cell and folds its bands.", "In our tests on oxides, the gap in r²SCAN with a U missed measured ones by 0.5 eV on average, and was about as often too wide as too narrow.", "r²SCAN+U can choose the wrong magnetic order, or give one to a crystal that really has none."], "caution": "Some of these results are doubtful; see the notes after them.", "values": {"formation_energy_eV_per_atom": -2.694, "energy_above_hull_meV_per_atom": 0, "band_gap_eV": 0.39, "gap_is_direct": false, "least_direct_gap_eV": 0.42, "density_g_per_cm3": 6.86, "volume_Å3_per_atom": 13.96, "magnetic_order": "antiferromagnetic", "kind_of_order_is_decided_in_this_method": false, "net_moment_μB_per_formula_unit": 0.0, "formation_energy_with_spin_orbit_eV_per_atom": -2.709, "band_gap_with_spin_orbit_eV": 0.42, "dimensions_of_bonding": 3, "is_polar": false, "nearest_neighbours_Å": {"Mn–O": 1.86, "Cm–O": 2.11, "Ba–O": 2.78}, "neighbours": {"Ba1 and Ba2": "12 O at 2.78 to 3.36 Å", "Mn1 and Mn2": "6 O at 1.86 to 1.97 Å [MnO₆ octahedron, angles 81 to 96°]", "Cm": "6 O (2 at 2.11 and 4 at 2.23 Å) [CmO₆ octahedron]", "O1 and O4": "2 Mn at 1.90 to 1.97 Å (80 to 81° apart) and 4 Ba at 2.78 to 3.01 Å", "O2": "1 Mn at 1.90 Å, 1 Cm at 2.11 Å and 4 Ba (1 at 2.87, 2 at 2.92 and 1 at 3.36 Å)", "O3": "1 Mn at 1.86 Å, 1 Cm at 2.23 Å and 4 Ba at 2.85 to 3.14 Å"}, "shortest_distances_of_other_pairs_Å": {"Mn–Mn": 2.5, "Ba–Mn": 3.45, "Ba–Cm": 3.64, "Ba–Ba": 3.86, "Mn–Cm": 3.99}, "lowest_mixture_of_other_formulas": [{"formula": "BaMnO3", "space_group": "P6_3/mmc", "share_of_atoms": 0.75, "formation_energy_eV_per_atom": -2.539, "structure_is_from": "the Materials Project"}, {"formula": "BaCmO3", "space_group": "Pnma", "share_of_atoms": 0.25, "formation_energy_eV_per_atom": -3.146, "structure_is_by_analogy": true}], "energy_above_that_mixture_meV_per_atom": -4}, "structure": {"cell": {"a": 10.034, "b": 5.837, "c": 10.109, "beta": 109.38}, "sites": [["Ba", "4i", 0.2125, 0, 0.6523], ["Ba", "4i", 0.3725, 0, 0.107], ["Mn", "2a", 0, 0, 0], ["Mn", "4i", 0.0938, 0, 0.262], ["Cm", "2d", 0, 0.5, 0.5], ["O", "4i", 0.0976, 0, 0.867], ["O", "4i", 0.2928, 0, 0.3547], ["O", "8j", 0.0595, 0.2315, 0.3727], ["O", "8j", 0.1179, 0.2191, 0.1232]], "relaxed_in": "r²SCAN+U (U = 1.7 eV on Mn)", "before_relaxation": {"source": "a guess, made by putting other elements into another crystal's structure, with its cell estimated from like compounds, by learned potentials and a fit to DFT's volumes", "space_group": "R-3m", "cell": {"a": 5.8, "c": 28.922}, "sites": [["Ba", "6c", 0, 0, 0.2179], ["Ba", "6c", 0, 0, 0.3696], ["Mn", "3a", 0, 0, 0], ["Mn", "6c", 0, 0, 0.0876], ["Cm", "3b", 0, 0, 0.5], ["O", "18h", 0.1461, 0.8539, 0.9584], ["O", "18h", 0.1544, 0.8456, 0.1209]]}}, "notes_on_the_results": {"notes": ["The crystal's relaxation began in space group R-3m with 20 atoms in the primitive cell, and didn't keep that symmetry.", "Through its 12 O, Ba1 shares faces with 7 Ba, 4 Mn and 3 Cm, and corners with 9 Ba and 3 Mn. Through its 12 O, Ba2 shares faces with 7 Ba, 6 Mn and 1 Cm, and corners with 9 Ba and 3 Mn. Through its 6 O, Mn1 shares faces with 6 Ba and 2 Mn, and corners with 6 Ba. Through its 6 O, Mn2 shares faces with 7 Ba and 1 Mn, and corners with 3 Ba and 3 Cm. Through its 6 O, Cm shares faces with 8 Ba, and corners with 6 Mn.", "The formation energy is relative to bcc Ba, Mn's fitted energy, antiferromagnetic distorted double hcp Cm and O₂'s fitted energy.", "Another structure of this formula, one built by analogy with a form of Ba₄CeMn₃O₁₂, in space group R-3m, lies 1 meV per atom above the crystal, which counts as a tie, and has nearly the same volume.", "The magnetic order is undecided, since the order that was lowest in rougher runs has no final run on this structure.", "The pattern of the opposed spins is in doubt, since the order that was lowest in rougher runs seems to lack a change of structure by which the ground state gained.", "Occupations of the d shells' natural orbitals, out of 1 for each spin, with U = 1.7 eV on Mn: Mn1, majority 0.99 × 2, 0.98, 0.49 × 2 and minority 0.34 × 2, 0.15, 0.14 × 2; Mn2, majority 0.99 × 3, 0.51, 0.49 and minority 0.32, 0.31, 0.14, 0.13 × 2.", "The electrons with a U may settle in several states, and this is the lowest that a search found in this cell.", "Spin–orbit coupling changes the gap by at most a third, and on average narrows the direct gaps by under a third of the least one, so the bands are taken not to be inverted by it. Its band edges weren't searched for again with spin–orbit coupling, so its gap with that may be too wide."]}, "run_times": {"relaxation_and_ground_state": ["r²SCAN+U single point, 12 runs (20 atoms, 32 k-points, spin-polarised): 47 s to 3.0 min each on 4 vCPUs (Intel Xeon), summing to 22 min.", "r²SCAN+U single point, 32 runs (spin-polarised): from 10 s (40 atoms, 12 k-points, light settings) to 8.1 min (40 atoms, 196 k-points) on 16 vCPUs, summing to 38 min.", "r²SCAN+U search for the lowest filling of the orbitals, 3 runs (spin-polarised, light settings): from 57 s (40 atoms, 9 k-points) to 3.2 min (20 atoms, 15 k-points) on 4 vCPUs (Intel Xeon), summing to 5.4 min.", "r²SCAN+U relaxation, 8 runs (spin-polarised): from 69 s (20 atoms, 64 k-points, 7 steps) to 18 min (40 atoms, 32 k-points, 20 steps) on 16 vCPUs, summing to 50 min.", "r²SCAN+U single point with band energies, 3 runs (40 atoms, spin-polarised): from 44 s (24 k-points, bands at 15 k-points) to 9.4 min (196 k-points, bands at 94 k-points) on 16 vCPUs, summing to 18 min.", "r²SCAN+U+SOC single point with band energies (40 atoms, 24 k-points, bands at 15 k-points): 15 min on 16 vCPUs (Intel Xeon).", "Together these used 34 vCPU-hours."]}}